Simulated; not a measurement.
{"formula": "ZrB2", "space_group": "P6/mmm", "property": "the elastic constants, and the bulk, shear and Young's moduli", "method": {"name": "small strains, starting from the crystal as relaxed in RPBE", "program": "our DFT code", "run_in": "RPBE", "as_run": ["Our DFT code strained the relaxed crystal, in RPBE."], "in_general": "The cell is strained slightly along each independent direction, its atoms are relaxed, and the elastic constants are read from the stresses, in the ground state's own method and magnetic order. The moduli are Hill's means for a dense polycrystal at 0 K. They say how a perfect crystal gives at first, and nothing of when it yields or breaks. Our DFT code, VASP or ABINIT gives the forces and stresses, and our own scripts fit the constants to them. Outside our DFT code they also relax the atoms, and they correct VASP's stress for its cutoff."}, "notes": ["Our DFT code strained the relaxed crystal, in RPBE."], "structure": {"cell": {"a": 3.187, "c": 3.56}, "sites": [["Zr", "1a", 0, 0, 0], ["B", "2d", "1/3", "2/3", 0.5]], "relaxed_in": "RPBE", "starting_structure": "a measured one from the Crystallography Open Database"}, "values": {"bulk_modulus_in_GPa": 230, "shear_modulus_in_GPa": 223, "Young's_modulus_in_GPa": 506}, "notes_on_the_results": {"notes": ["Elastic constants in GPa (atoms relaxed under strains of about 2%, x along a and y in the plane of a and b): C₁₁ = 545, C₁₂ = 54.7, C₁₃ = 115, C₃₃ = 415, C₄₄ = 240.", "A polycrystal, by Hill's mean: bulk modulus 230 GPa, shear modulus 223 GPa, Young's modulus 506 GPa, Poisson's ratio 0.13."]}, "run_times": {"this_calculation": ["Our DFT code, RPBE relaxation in a fixed cell for the elastic constants, 2 runs (3 atoms, 11,109 k-points, 1 step): 3 s each on 4 vCPUs (AMD EPYC).", "Our DFT code, RPBE relaxation in a fixed cell for the elastic constants, 2 runs (3 atoms, 11,109 k-points, 3 steps): 13 to 15 s each on 16 vCPUs.", "Together these used 7.9 vCPU-minutes."]}}